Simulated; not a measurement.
{"formula": "Sc3Pt3CuGe2", "space_group": "P-62m", "property": "electric field gradients and quadrupole couplings", "method": {"name": "r²SCAN", "program": "dft", "known_error": "These runs use's own PAW data, which differ from the ground state's."}, "notes": ["The gradients are for atoms at rest. Vzz is the tensor's principal value of largest size. A coupling is the size of eQVzz/h, for the isotope's tabulated quadrupole moment Q (Stone, IAEA, INDC(NDS)-0833, 2021).", "Spin–orbit coupling is left out, which can move the gradients at and beside Pt. In our tests it moved some heavy elements' by next to nothing, and Bi's in Bi₂Se₃ by over half.", "We haven't compared a gradient at Pt with measurement, so the known error doesn't cover it."], "caution": "Some of these results are doubtful; see the notes after them.", "structure": {"cell": {"a": 6.597, "c": 3.97}, "sites": [["Sc", "3f", 0.4062, 0, 0], ["Pt", "3g", 0.7547, 0, 0.5], ["Cu", "1a", 0, 0, 0], ["Ge", "2d", "1/3", "2/3", 0.5]], "relaxed_in": "r²SCAN", "starting_structure": "a guess, made by putting other elements into another crystal's structure, and relaxing or resizing it with learned potentials"}, "values": {"sites": {"Sc": {"Vzz_1e21_V_per_m2": -0.95, "asymmetry": 0.77, "isotope": "45Sc", "quadrupole_coupling_size_MHz": 5.06, "highest_NQR_line_MHz": 1.02}, "Pt": {"Vzz_1e21_V_per_m2": -9.66, "asymmetry": 0.96, "Vzz_axis": "at right angles to c"}, "Cu": {"Vzz_1e21_V_per_m2": -4.95, "asymmetry": 0.0, "isotope": "63Cu", "quadrupole_coupling_size_MHz": 26.3, "highest_NQR_line_MHz": 13.2}, "Ge": {"Vzz_1e21_V_per_m2": -7.24, "asymmetry": 0.0, "isotope": "73Ge", "quadrupole_coupling_size_MHz": 34.3, "highest_NQR_line_MHz": 5.72}}}, "ground_state": {"method": "r²SCAN", "program": "dft", "energy_above_hull_meV_per_atom": 22, "magnetic_order": "none"}, "notes_on_the_results": {"notes": ["By Löwdin's projections in the DFT code, Pt's d orbitals hold 8.99 electrons, and dxy + dx²−y² − (dxz + dyz)/2 − dz² is +0.10, with z along the axis of Vzz. These counts move charge from anions to cations, so they compare only between sites with like neighbours, and to about 0.03 electron. A positive imbalance makes Vzz more positive, but uneven p orbitals, which aren't counted, often outweigh it.", "The gradient at Pt is what is left of large parts that cancel.", "At Sc, Cu and Ge, a coarser mesh of k-points may change the gradient by up to a quarter, or by 0.04 × 10²¹ V/m² where it is small.", "Where the asymmetry is near 1, Vzz's sign and axis say little."]}, "run_times": {"this_property": ["r²SCAN single point with electric field gradients (9 atoms, 3,549 k-points): 4.0 min on 4 vCPUs (Intel Xeon).", "r²SCAN single point with electric field gradients on a coarser k-mesh as a check (9 atoms, 1,600 k-points): 2.2 min on 4 vCPUs (Intel Xeon).", "r²SCAN single point (9 atoms, 832 k-points): 38 s on 4 vCPUs (AMD EPYC).", "Together these used 28 vCPU-minutes."]}}